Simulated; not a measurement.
{"film": "amorphous In–Ga–Zn oxide (In:Ga:Zn = 1:4:1)", "defect": "one added H", "series": "Added H atoms in amorphous In–Ga–Zn oxide (In:Ga:Zn = 1:4:1), from site to site", "method": "Plane-wave PAW DFT in our DFT code, at the one k-point (¼, ¼, ¼) and at the film's own fixed lattice. r²SCAN found the structures, with the middle of a smooth cutoff at 330 eV in the searches and then at 540 eV. HSE06, DD-PBE0 and HISS are single points at those structures, at 510 eV. DD-PBE0 has 1/ε∞ = 0.294 of exact exchange, by the film's calculated ε∞, and HISS is a double range-separated hybrid. An even number of electrons was relaxed without spin, and then tested for a lower magnetic state in r²SCAN, but in the hybrids only at saddles with a narrow gap. \"HSE06, relaxed\" is no single point, but has each structure converged again in HSE06. At each charge DFT relaxed starting structures about the site, and for a full shell that stayed there a learned potential proposed more. The lowest form at the site was taken, which needn't be the lowest in the cell. Where hops were searched, it then settled, step by step, into any lower minimum that it reaches with its electrons kept, either over less than 0.2 eV or, if that minimum is no hop away, by a way no higher than its lowest hop. Values are for the settled form unless they say otherwise. H was searched throughout one sphere, of radius 3.5 Å about an O, so its forms lie at different places. At +1 it's a hydroxyl. At −1 it was searched as H⁻ on metal, and separately as a hydroxyl beside two electrons that metals trap within 4.2 Å of the H, and a level takes the lower of those in each method unless it says otherwise. That second search mostly began by drawing two metals together as the O between them made way. It had no learned potential, hops or settling, so how fast its form arises is unknown, and charge 0 wasn't started from it. A hop moves an O or H by over 1.5 Å to another site, or changes what an H is bonded to. It keeps any trapped electrons at every minimum and saddle on its way, and in r²SCAN has a barrier back of at least 0.15 eV. Its barrier is r²SCAN's highest saddle over the start, with no zero-point energy or correction for images. Where it has several, those within 0.1 eV of that one were tested too, and some lower ones, as where its prefactor is large. Its rate adds the waiting time over any of them that lengthens the wait by a quarter or more in some method. An untested one may still be the slowest. A rate is along that one way, and counts no time in any minimum but the start. A hop's end may fall further. A single hop may be undone, so these aren't the activation energies of diffusion. Climbing-image nudged elastic bands (NEBs) ran towards the likeliest neighbouring minima. A saddle was sought at each hump, and any that converged was relaxed down both sides, until saddles, or NEBs with no hump, joined the two ends, or a few rounds had run. The lowest hops found are given, with each sort of end in turn. Rates are from harmonic transition-state theory with quantum modes and no thermal expansion, times Skodje and Truhlar's tunnelling factor for a parabolic barrier. A prefactor is one saddle's rate divided by exp(−barrier/kT), so it includes the zero-point energy, which the barrier leaves out. Every method's rate has r²SCAN's prefactor, in which any other mode within 15 cm⁻¹ of zero counts as 15. The modes are the whole cell's, at the lower cutoff. Structures and charges are r²SCAN's. In, Ga and Zn count as bonded to O within 2.65, 2.35 and 2.5 Å, and to H within 2.45, 2.2 and 2.25. A bond to O is broken or made if it passes that by 0.15 Å on both sides. Coordinates are in Å from the O, the vacant site, the H or the middle of two H.", "film's_making": "The film is modelled by 8 cubic, periodic and stoichiometric cells of 174 atoms, with no surface and no hydrogen of their own. A learned potential cooled each from a melt, at 10 K/ps from 1,900 to 700 K, at no pressure. r²SCAN relaxed the cells to zero pressure, though a cube keeps a shear stress of about 1 GPa, and aged them: it put a vacancy (neutral, and +2) or a proton at each O, or a hydride beside each metal atom, relaxed, undid that and relaxed again, and kept any form that was over 0.04 eV lower with no O–O or metal–metal bond. A wider search can still find lower ones. A sputtered or ALD film isn't made so, and its structure may differ.", "known_errors": "At 34 sites r²SCAN's search was repeated with twice the effort and another seed. Of their 50 lowest barriers, 37 stayed within 0.05 eV. The rest moved by a median of 24%, and three several-fold, mostly as the defect began in another form. At the full cutoff and with opposite finite differences, 12 hops' r²SCAN prefactors moved by 0.08 of a decade (root mean square; 20%), but the harmonic approximation itself wasn't tested. Converged again in cells eight times as large, in r²SCAN at the lower cutoff, 61 barriers moved by 0.10 eV (root mean square; 12% of their mean), and most where the defect rearranges the film widely. Nine more had saddles whose filled level lay over r²SCAN's conduction edge or within 0.3 eV of it, and at least four of those ionised. Even with their electrons kept at the defect, the nine fell by 25% on average (17% in HSE06 at those structures), and two by over 75%. At the same structures, 31 r²SCAN barriers differed in VASP by 0.05 eV (root mean square; 6%). Against the RPA at the same structures, 36 barriers of defects with H were on average 12% lower in r²SCAN, and 7 to 8% in HSE06 and DD-PBE0, while HISS's scattered by 12%. For 24 of bare vacancies, the root mean square difference was 5% in HSE06 and DD-PBE0, 10% in r²SCAN and 14% in HISS. ", "lab_check": "We found no measurement of single hops in a film, or of H⁻'s, so only H⁺'s long-range diffusion was tested. For H⁺ in crystalline In₂O₃, HSE06's diffusivity at 450 °C was 6 times the measured one, within our bar of 30 times, but its activation energy was 44% (0.21 eV) too high, which misses our bar of 25%. In amorphous InGaZnO₄, HSE06's diffusivity (a geometric mean of eight cells) was off from four measured ones by a factor of 12 (from the logarithms' root mean square), within the bar of 30, being about 12 times too low at 100 °C and 19 times too high at 400. Its activation energy was 54% (0.44 eV) over the slope through those four, which misses the bar of 25%, and the other methods' were 46 to 68% over. The search was widened after the first comparison, in which HSE06 had a factor of 14 and 61%. The four are from one study, by way of a later paper's figure, of films rich in H whose ratio we took to be 1:1:1, and don't lie on one line: deuterium's slope up to 200 °C is 0.89 eV, and H's from 300 °C is 1.29. In crystalline ZnO, where we set no bar as measured slopes disagree, HSE06's diffusivity at 300 °C was about 85 times two measured ones, which traps may lower. Models of films' anneals and transistors' drift that were built on like calculations have missed their tests against measurements.", "cell": {"atoms": "In12 Ga48 Zn12 O102", "side_Å": 12.91, "film's_density_g/cm³": 5.53}, "site": "cell 1, site 158, an O that was chosen at random, apart from its cell's others", "charges": [{"charge": "+1", "start": {"hydrogen_is": "a hydroxyl", "hydrogen": [{"nearest_O_Å": 0.976, "next_O_Å": 2.06, "between_those_O_Å": 2.95, "nearest_O's_metals": "Ga at 1.97 Å (5 O), Ga at 2.03 Å (5 O)", "Bader_charge_e": 0.6}]}, "search": "15 relaxations at neighbouring places, 21 NEBs and 27 saddles", "hops": [{"hop": "the proton moves to another O", "saddles_on_the_way": 1, "H_moves_Å": [1.33], "film's_change": {"furthest_move": "Ga by 0.45 Å"}, "saddle": {"its_unstable_mode_moves_most": "H", "hydrogen": [{"nearest_O_Å": 1.182, "next_O_Å": 1.29, "between_those_O_Å": 2.4, "nearest_O's_metals": "Ga at 1.93 Å (5 O), Ga at 1.99 Å (4 O), In at 2.53 Å (6 O)", "Bader_charge_e": 0.62}], "atoms_within_3.5_Å_of_the_moving_H_xyz": "H 0.00 0.00 0.00; O -1.15 0.22 -0.14; O 1.18 -0.26 -0.43; Ga -0.61 -0.42 -1.94; Ga -1.19 2.08 0.36; O 0.43 2.42 1.20; O 0.37 1.02 -2.59; Ga 2.13 0.89 -1.63; O -0.68 -2.24 -1.70; Ga 2.75 -1.18 0.21; O -1.70 1.33 2.24; In -2.58 -0.51 1.82; O 1.31 -2.93 0.65; O -1.70 -2.45 1.67; O -1.49 2.81 -1.40", "imaginary_wavenumber_cm⁻¹": 887}, "end": {"hydrogen_is": "a hydroxyl", "hydrogen": [{"nearest_O_Å": 0.984, "next_O_Å": 1.89, "between_those_O_Å": 2.61, "nearest_O's_metals": "Ga at 1.95 Å (5 O), Ga at 2.10 Å (5 O), In at 2.62 Å (6 O)", "Bader_charge_e": 0.6}]}, "end_over_the_start_eV": {"r²SCAN": 0.41, "HSE06": 0.43, "DD-PBE0": 0.43, "HISS": 0.46, "HSE06, relaxed": 0.42}, "barrier_eV": {"r²SCAN": 0.59, "HSE06": 0.62, "DD-PBE0": 0.64, "HISS": 0.7, "HSE06, relaxed": 0.62}, "barrier's_range_across_methods": {"eV": 0.1, "percent_of_their_mean": 16}, "zero-point_change_eV": -0.11, "rates": {"100 °C": {"prefactor_THz": 160.0, "log10_of_the_rate_per_second": {"r²SCAN": 6.2, "HSE06": 5.8, "DD-PBE0": 5.6, "HISS": 4.8, "HSE06, relaxed": 5.9}, "range_in_decades": 1.4, "H's_rate_over_D's": 4.0}, "250 °C": {"prefactor_THz": 52.0, "log10_of_the_rate_per_second": {"r²SCAN": 8.0, "HSE06": 7.7, "DD-PBE0": 7.6, "HISS": 7.0, "HSE06, relaxed": 7.8}, "range_in_decades": 1.0, "H's_rate_over_D's": 2.8}, "400 °C": {"prefactor_THz": 29.0, "log10_of_the_rate_per_second": {"r²SCAN": 9.0, "HSE06": 8.8, "DD-PBE0": 8.7, "HISS": 8.2, "HSE06, relaxed": 8.8}, "range_in_decades": 0.8, "H's_rate_over_D's": 2.3}}}, {"hop": "the proton moves to another O", "saddles_on_the_way": 1, "H_moves_Å": [3.14], "film's_change": {"furthest_move": "Zn by 0.82 Å", "move_over_0.5_Å": "1 Zn and 1 O", "bonds_broken": "1 In–O, 1 Ga–O and 1 Zn–O", "bonds_made": "1 Zn–O"}, "saddle": {"its_unstable_mode_moves_most": "H", "hydrogen": [{"nearest_O_Å": 1.104, "next_O_Å": 1.36, "between_those_O_Å": 2.41, "nearest_O's_metals": "Ga at 1.95 Å (4 O), Ga at 1.95 Å (5 O)", "Bader_charge_e": 0.61}], "atoms_within_3.5_Å_of_the_moving_H_xyz": "H 0.00 0.00 0.00; O -0.61 0.67 0.63; O 1.13 -0.59 -0.47; Ga 0.91 0.34 1.79; Ga 0.08 2.23 -0.31; Ga 0.57 -1.54 -2.01; O 1.61 1.84 0.92; Ga -1.58 -2.16 0.35; O -0.58 -0.11 -2.66; O -0.78 -1.73 2.01; O -0.45 -2.74 -0.96; Ga -2.78 0.89 -0.40; O -2.79 -0.96 -0.27; O 2.08 -1.10 1.89; O -1.73 2.32 -1.04; Ga 2.59 -1.72 0.04; O 1.04 2.37 -1.86; Ga 0.45 1.30 -3.21", "imaginary_wavenumber_cm⁻¹": 340}, "end": {"hydrogen_is": "a hydroxyl", "hydrogen": [{"nearest_O_Å": 0.983, "next_O_Å": 1.73, "between_those_O_Å": 2.68, "nearest_O's_metals": "Ga at 1.91 Å (5 O), Ga at 2.04 Å (5 O)", "Bader_charge_e": 0.58}]}, "end_over_the_start_eV": {"r²SCAN": 0.36, "HSE06": 0.34, "DD-PBE0": 0.35, "HISS": 0.37, "HSE06, relaxed": 0.33}, "barrier_eV": {"r²SCAN": 0.74, "HSE06": 0.74, "DD-PBE0": 0.75, "HISS": 0.79, "HSE06, relaxed": 0.73}, "barrier's_range_across_methods": {"eV": 0.06, "percent_of_their_mean": 8}, "zero-point_change_eV": -0.09, "rates": {"100 °C": {"prefactor_THz": 450.0, "log10_of_the_rate_per_second": {"r²SCAN": 4.7, "HSE06": 4.7, "DD-PBE0": 4.5, "HISS": 4.0, "HSE06, relaxed": 4.8}, "range_in_decades": 0.8, "H's_rate_over_D's": 2.4}, "250 °C": {"prefactor_THz": 220.0, "log10_of_the_rate_per_second": {"r²SCAN": 7.3, "HSE06": 7.3, "DD-PBE0": 7.1, "HISS": 6.7, "HSE06, relaxed": 7.3}, "range_in_decades": 0.6, "H's_rate_over_D's": 2.0}, "400 °C": {"prefactor_THz": 150.0, "log10_of_the_rate_per_second": {"r²SCAN": 8.7, "HSE06": 8.7, "DD-PBE0": 8.5, "HISS": 8.3, "HSE06, relaxed": 8.7}, "range_in_decades": 0.4, "H's_rate_over_D's": 1.7}}}, {"hop": "the proton moves to another O", "saddles_on_the_way": 2, "at_the_highest": "H turns on its O", "H_moves_Å": [3.38], "film's_change": {"furthest_move": "O by 0.46 Å"}, "saddle": {"its_unstable_mode_moves_most": "H", "hydrogen": [{"nearest_O_Å": 0.977, "next_O_Å": 2.09, "between_those_O_Å": 3.04, "nearest_O's_metals": "Ga at 1.95 Å (4 O), Ga at 1.97 Å (5 O)", "Bader_charge_e": 0.58}], "atoms_within_3.5_Å_of_the_moving_H_xyz": "H 0.00 0.00 0.00; O -0.08 0.24 0.94; O -0.27 -0.88 -1.88; O 1.88 0.62 -0.78; Ga -2.02 -0.02 0.77; Ga 1.83 0.62 1.06; Ga 1.60 -1.25 -1.27; O 0.63 -2.45 -0.19; O -2.21 0.83 -0.96; Ga -1.22 0.57 -2.47; O -2.28 -1.80 0.28; Ga -1.15 -2.44 -1.12; Ga 1.65 1.85 -2.13; O 3.06 -1.64 0.01", "imaginary_wavenumber_cm⁻¹": 128}, "end": {"hydrogen_is": "a hydroxyl", "hydrogen": [{"nearest_O_Å": 0.994, "next_O_Å": 1.72, "between_those_O_Å": 2.67, "nearest_O's_metals": "Ga at 1.98 Å (5 O), Ga at 1.99 Å (4 O)", "Bader_charge_e": 0.61}]}, "end_over_the_start_eV": {"r²SCAN": 0.66, "HSE06": 0.71, "DD-PBE0": 0.74, "HISS": 0.84, "HSE06, relaxed": 0.7}, "barrier_eV": {"r²SCAN": 1.19, "HSE06": 1.21, "DD-PBE0": 1.23, "HISS": 1.32, "HSE06, relaxed": 1.21}, "barrier's_range_across_methods": {"eV": 0.12, "percent_of_their_mean": 10}, "zero-point_change_eV": -0.03, "rates": {"100 °C": {"prefactor_THz": 10.0, "log10_of_the_rate_per_second": {"r²SCAN": -3.1, "HSE06": -3.3, "DD-PBE0": -3.6, "HISS": -4.8, "HSE06, relaxed": -3.4}, "range_in_decades": 1.6, "H's_rate_over_D's": 1.1}, "250 °C": {"prefactor_THz": 9.9, "log10_of_the_rate_per_second": {"r²SCAN": 1.5, "HSE06": 1.3, "DD-PBE0": 1.1, "HISS": 0.3, "HSE06, relaxed": 1.3}, "range_in_decades": 1.2, "H's_rate_over_D's": 1.1}, "400 °C": {"prefactor_THz": 9.8, "log10_of_the_rate_per_second": {"r²SCAN": 4.0, "HSE06": 3.9, "DD-PBE0": 3.8, "HISS": 3.1, "HSE06, relaxed": 3.9}, "range_in_decades": 0.9, "H's_rate_over_D's": 1.2}}}]}, {"charge": "−1", "start": {"hydrogen_is": "H on metal", "hydrogen": [{"nearest_O_Å": 2.44, "its_metals": "Ga at 1.62 Å (5 O), Ga at 2.19 Å (4 O)", "Bader_charge_e": -0.46}]}, "search": "42 relaxations at neighbouring places, 15 NEBs and 16 saddles", "ionising": "It can give electrons to the conduction band, as it becomes a hydroxyl. In r²SCAN the lowest such way found has its top 1.12 eV over the start. That is only an upper bound, and has no rate, since the band lies well over its true edge at this k-point.", "hops": [{"hop": "H moves among the metals", "saddles_on_the_way": 1, "H_moves_Å": [1.51], "film's_change": {"furthest_move": "O by 0.74 Å", "move_over_0.5_Å": "1 O", "bonds_broken": "1 In–O and 1 Ga–O"}, "saddle": {"its_unstable_mode_moves_most": "H", "hydrogen": [{"nearest_O_Å": 2.339, "its_metals": "Ga at 1.95 Å (4 O), Ga at 1.98 Å (5 O)", "Bader_charge_e": -0.48}], "atoms_within_3.5_Å_of_the_moving_H_xyz": "H 0.00 0.00 0.00; Ga 0.15 1.92 -0.29; Ga 0.60 -1.52 -1.12; O 1.57 0.04 -1.74; Ga 0.84 0.37 2.23; O -0.92 -0.90 -2.07; O 1.39 1.67 1.11; O -1.68 2.05 0.11; O 1.14 -1.40 1.96; Ga -0.06 0.51 -2.90; O -0.89 0.28 2.84; O 0.06 2.25 -2.19; O 2.01 -2.65 -0.39; O -0.76 -3.33 -0.51", "imaginary_wavenumber_cm⁻¹": 321}, "end": {"hydrogen_is": "H on metal", "hydrogen": [{"nearest_O_Å": 2.401, "its_metals": "Ga at 1.60 Å (4 O)", "Bader_charge_e": -0.43}]}, "end_over_the_start_eV": {"r²SCAN": 0.43, "HSE06": 0.31, "DD-PBE0": 0.27, "HISS": 0.16, "HSE06, relaxed": 0.31}, "barrier_eV": {"r²SCAN": 0.62, "HSE06": 0.52, "DD-PBE0": 0.5, "HISS": 0.46, "HSE06, relaxed": 0.52}, "barrier's_range_across_methods": {"eV": 0.16, "percent_of_their_mean": 31}, "zero-point_change_eV": -0.02, "rates": {"100 °C": {"prefactor_THz": 17.0, "log10_of_the_rate_per_second": {"r²SCAN": 4.8, "HSE06": 6.2, "DD-PBE0": 6.5, "HISS": 7.1, "HSE06, relaxed": 6.2}, "range_in_decades": 2.2, "H's_rate_over_D's": 1.6}, "250 °C": {"prefactor_THz": 15.0, "log10_of_the_rate_per_second": {"r²SCAN": 7.2, "HSE06": 8.2, "DD-PBE0": 8.4, "HISS": 8.8, "HSE06, relaxed": 8.1}, "range_in_decades": 1.6, "H's_rate_over_D's": 1.4}, "400 °C": {"prefactor_THz": 13.0, "log10_of_the_rate_per_second": {"r²SCAN": 8.5, "HSE06": 9.3, "DD-PBE0": 9.4, "HISS": 9.7, "HSE06, relaxed": 9.2}, "range_in_decades": 1.2, "H's_rate_over_D's": 1.3}}}]}], "note_on_the_runs": "A run of rough relaxations has up to four, with the time of all and the steps of the longest.", "run_times": ["rough r²SCAN relaxations of a search, in our DFT code, 16 runs (175 atoms): 168 to 1,758 s each on 4 vCPUs (AMD EPYC, Intel Xeon).", "rough r²SCAN bands, with their saddles and descents, in our DFT code, 36 runs (175 atoms): 149 to 9,009 s each on 4 vCPUs (AMD EPYC, Intel Xeon).", "r²SCAN saddle search and single point, in our DFT code, 5 runs (175 atoms): 202 to 1,021 s each on 8 vCPUs (AMD EPYC, Intel Xeon).", "single points in HSE06, DD-PBE0, HISS, with the search for lower states, in our DFT code, 8 runs (175 atoms): 42 to 58 s each on one H100.", "HSE06 saddle search and single point, in our DFT code, 4 runs (175 atoms): 33 to 43 s each on one H100.", "r²SCAN relaxation and single point, in our DFT code, 4 runs (175 atoms): 165 to 694 s each on 8 vCPUs (AMD EPYC, Intel Xeon).", "HSE06 relaxation and single point, in our DFT code, 4 runs (175 atoms): 26 to 37 s each on one H100.", "the whole cell's rough r²SCAN force constants, by finite differences, in our DFT code, 6 runs (175 atoms): 207 to 239 s each on one H100."]}